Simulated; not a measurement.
{"formula": "CaCu10Ag", "space_group": "Pmmm", "property": "electric field gradients and quadrupole couplings", "method": {"name": "r²SCAN", "program": "dft", "known_error": "In our tests on 74 crystals, 83 quadrupole couplings of various elements lay typically 10% from the measured ones, and within 25% four times in five, though small ones can be far off."}, "notes": ["The gradients are for atoms at rest. Vzz is the tensor's principal value of largest size. A coupling is the size of eQVzz/h, for the isotope's tabulated quadrupole moment Q (Stone, IAEA, INDC(NDS)-0833, 2021). A site's number counts its element's sites in the structure's order."], "caution": "Some of these results are doubtful; see the notes after them.", "structure": {"cell": {"a": 4.033, "b": 4.897, "c": 8.526}, "sites": [["Ca", "1a", 0, 0, 0], ["Cu", "1d", 0.5, 0, 0.5], ["Cu", "1f", 0.5, 0.5, 0], ["Cu", "2q", 0, 0, 0.3438], ["Cu", "2r", 0, 0.5, 0.1826], ["Cu", "4v", 0.5, 0.2512, 0.255], ["Ag", "1g", 0, 0.5, 0.5]], "relaxed_in": "r²SCAN", "starting_structure": "a calculated one from the Alexandria database"}, "values": {"sites": {"Ca": {"Vzz_1e21_V_per_m2": 2.37, "asymmetry": 0.11, "isotope": "43Ca", "quadrupole_coupling_size_MHz": 2.34, "highest_NQR_line_MHz": 0.5}, "Cu1": {"Vzz_1e21_V_per_m2": -4.59, "asymmetry": 0.57, "Vzz_axis": "along c", "isotope": "63Cu", "quadrupole_coupling_size_MHz": 24.4, "highest_NQR_line_MHz": 12.9}, "Cu2": {"Vzz_1e21_V_per_m2": -6.37, "asymmetry": 0.78, "Vzz_axis": "along c", "isotope": "63Cu", "quadrupole_coupling_size_MHz": 33.9, "highest_NQR_line_MHz": 18.6}, "Cu3": {"Vzz_1e21_V_per_m2": -3.85, "asymmetry": 0.6, "Vzz_axis": "along a", "isotope": "63Cu", "quadrupole_coupling_size_MHz": 20.5, "highest_NQR_line_MHz": 10.8}, "Cu4": {"Vzz_1e21_V_per_m2": -4.43, "asymmetry": 0.45, "Vzz_axis": "along a", "isotope": "63Cu", "quadrupole_coupling_size_MHz": 23.6, "highest_NQR_line_MHz": 12.2}, "Cu5": {"Vzz_1e21_V_per_m2": -5.36, "asymmetry": 0.73, "Vzz_axis": "at 30° to its shortest bond (to Cu)", "isotope": "63Cu", "quadrupole_coupling_size_MHz": 28.5, "highest_NQR_line_MHz": 15.5}, "Ag": {"Vzz_1e21_V_per_m2": 4.69, "asymmetry": 0.01}}}, "ground_state": {"method": "r²SCAN", "program": "dft", "energy_above_hull_meV_per_atom": 71, "magnetic_order": "none"}, "notes_on_the_results": {"notes": ["By Löwdin's projections, Cu1's d orbitals hold 9.81 electrons, and dxy + dx²−y² − (dxz + dyz)/2 − dz² is +0.04, with z along the axis of Vzz; Cu2's d orbitals hold 9.79 electrons, and dxy + dx²−y² − (dxz + dyz)/2 − dz² is +0.02, with z along the axis of Vzz; Cu5's d orbitals hold 9.80 electrons, and dxy + dx²−y² − (dxz + dyz)/2 − dz² is +0.03, with z along the axis of Vzz. These counts move charge from anions to cations, so they compare only between sites with like neighbours, and to about 0.03 electron. A positive imbalance makes Vzz more positive, but uneven p orbitals, which aren't counted, often outweigh it.", "At Ca and Ag, a coarser mesh of k-points may change the gradient by up to a quarter, or by 0.04 × 10²¹ V/m² where it is small."]}, "run_times": {"this_property": ["r²SCAN single point with electric field gradients (12 atoms, 1,144 k-points): 36 s on 16 vCPUs (Intel Xeon).", "r²SCAN single point with electric field gradients (12 atoms, 504 k-points): 36 s on 4 vCPUs (Intel Xeon).", "r²SCAN single point (12 atoms, 504 k-points): 50 s on 4 vCPUs (AMD EPYC).", "Together these used 15 vCPU-minutes."]}}